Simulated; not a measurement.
{"formula": "Ag5Sb", "space_group": "P-62m", "property": "optical response and colour of a metal", "method": {"name": "r²SCAN", "program": "dft", "known_error": "In our tests on 21 metals, its reflectance near 633 nm missed the measured one by 4 percentage points in the median, but by 19 to 28 in copper, TiN and AuAl₂, and in an earlier test by 38 in VN."}, "notes": ["The spectrum is that of independent particles, without local fields or spin–orbit coupling. The free electrons' damping isn't calculated, but taken as 0.1 eV. The transitions between bands are smeared by 0.1 eV, and their lifetimes, which would smooth peaks and dips, are left out.", "A reflectance is a flat surface's at normal incidence, and the colour is that of its mirror reflection in daylight. They and ε are means over polarisations. The film is free-standing and has that mean ε, and the sunlight is AM1.5G. The sphere is far smaller than the wavelength, and a value for a range is a mean over photon energy.", "r²SCAN puts the filled d bands of Ag too high, so any transitions from them begin too low, in a true metal by some tenths of an eV.", "The lowest plasmon is taken as the first energy at which ε₁ rises through zero with an ε₂ under 2, or under 5 if that zero is sharp."], "caution": "The crystal's structure or ground state is in some doubt; see the notes after the results.", "values": {"unscreened_plasma_energy_of_free_electrons_eV": 5.88, "least_unscreened_plasma_energy_over_polarisations_eV": 5.49, "polarisation_of_plasmon_and_onset": "along c", "lowest_plasmon_eV": null, "interband_onset_eV": null, "reflectance_percent": {"450 nm": 66, "550 nm": 69, "633 nm": 64, "650 nm": 64}, "permittivity_at_633_nm": {"ε1": -6.6, "ε2": 26}, "interband_ε2": {"0.5 eV": 52, "0.75 eV": 20, "1 eV": 14, "1.25 eV": 22, "1.5 eV": 28, "2 eV": 25, "3 eV": 7.6, "5 eV": 4.3}, "plasmonic_quality_−ε1/ε2_at_633_nm": 0.25, "colour_CIELAB": {"L*": 86, "a*": -4, "b*": 2, "C*": 5}, "sunlight_absorbed_by_an_opaque_piece_percent": 34, "daylight_through_a_10_nm_film_percent": 18, "width_of_hyperbolic_range_eV": 0.0, "absorption_of_a_small_sphere_in_water_um2_per_um3": {"400 to 700 nm": 18, "700 to 1350 nm": 5.2}, "mean_interband_ε2_from_800_to_2500_nm": 24}, "structure": {"cell": {"a": 5.219, "c": 4.74}, "sites": [["Ag", "2c", "1/3", "2/3", 0], ["Ag", "3g", 0.3435, 0, 0.5], ["Sb", "1a", 0, 0, 0]], "relaxed_in": "r²SCAN", "starting_structure": "a calculated one from the Alexandria database"}, "ground_state": {"method": "r²SCAN", "program": "dft", "energy_above_hull_meV_per_atom": 44, "magnetic_order": "none"}, "notes_on_the_results": {"notes": ["The free electrons' plasma energy is 5.88 eV (5.5 across c and 6.6 along c). The plasmon is given for light polarised along c, where the crystal conducts best. That polarisation's ε₁ first rises through zero at 7.37 eV, but with an ε₂ of 2.5 that is too damped to count as a plasmon. With such a loss a zero counts only if its width is under a fifth of its energy, and this one's width is 2.37 eV. That polarisation has no plasmon up to 22 eV.", "Up to 8 eV, the mean ε₂ of the transitions between bands has a local peak of 28 at 1.6 eV. For light polarised along c, the ε₂ of the transitions between bands is already over 1 at 0.3 eV, the lowest energy that is looked at, so no onset is given.", "At 633 nm, depending on the polarisation, it reflects 63% across c and 65% along c, a contrast of 3 points by the unrounded values.", "The absorption of a small sphere of it in water has no strong, clear peak between 0.5 and 5 eV, but rises to 116 μm² per μm³ by 5 eV. The sphere's plasmon needs ε₁ near −3.5 and a small ε₂.", "From 1.08 eV to 1.54 eV, ε₁ is negative for one polarisation and positive for another, and that is the widest of several such stretches. But to count as hyperbolic it has to be larger in size than ε₂ in both, and no such range is 0.05 eV wide. Within that stretch it comes nearest at 1.20 eV, where ε is 4.5 + 27i across c and −16 + 13i along c.", "The remaining notes are on the crystal's structure and ground state.", "Another structure of this formula, one from Alexandria in space group Cmmm, lies 6 meV per atom below the crystal."]}, "run_times": {"this_property": ["r²SCAN single point with independent-particle optics (6 atoms, 9×9×9 k-mesh, 90 bands, k·p interpolation between the k-points): 55 s on 4 vCPUs (AMD EPYC)."]}}